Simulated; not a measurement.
{"formula": "FeCr2SeS3", "space_group": "Cm", "property": "lattice thermal conductivity", "of": {"temperature_K": 600}, "method": {"name": "the phonons' Boltzmann equation with three-phonon, four-phonon and isotope scattering but none by electrons or spins, and wave-like tunnelling between branches, on forces from r²SCAN", "program": "The DFT code, phono3py 4.13 and FourPhonon 1.3, with our own scripts for the force constants", "known_error": "In our test of r²SCAN near 300 K on 7 crystals with such strongly damped phonons, it was typically a factor of 1.4 from the measured value, and mostly too low. None of those was a metal or a magnet, or held hydrogen."}, "notes": ["Se and S are ordered here on sites with like surroundings, over which a real sample may mix them at random. The conductivity is the ordered model's. Scattering by disorder is left out, so the disordered alloy's may be several times lower, above all where it mixes unlike masses.", "The conductivity is a mean over directions, for the perfect lattice as it is at 0 K, whether or not that survives to this temperature.", "The force constants were fitted to the forces in 206 randomly displaced supercells, without the long-range forces of Born charges, which need a gap.", "The forces are those of the ferrimagnetic state that was calculated, at 0 K. Heat that the spins carry is left out, and so is their scattering of phonons. That scattering would lower the lattice's part, above all where the spins are disordered.", "In r²SCAN the crystal has no gap, or one of under 0.1 eV. Heat that electrons carry, which is most of a good metal's, is left out, and so is their scattering of phonons. In our test, InAs, InSb and black phosphorus, whose calculated gaps are under 0.1 eV, came within 13% of their measured conductivities. Cu, TiC and θ-TaN came within 15% of the lattice's part in published calculations that have that scattering, but W was 4 times as high. Al was about 2 to 3.5 times as high as published even without it. TiN, HfN, TaC and NbC, which were checked for their high values, were 4 to 9 times as high as published lattice parts.", "The strongest bonds set the cubic forces' share, which says little of a loosely held atom.", "The carriers' medians are weighted by the heat that each mode carries, and that of the free path needn't be the product of the other two. These medians follow whichever modes still carry the heat, so more scattering can raise them.", "Branches are counted from the lowest at each wavevector.", "The phonons' mesh has 1,530 wavevectors, and a listed mode's share of the heat is that of all its equivalent wavevectors together. The modes nearest Γ also stand for the longer waves that the mesh misses, so their shares, and those of the lowest frequencies, depend on the mesh. The four-phonon rates are sampled at random, so the lifetime and share of a mode that is scattered mostly that way can be far off.", "Tunnelling between branches is in the conductivity, and is left out of the shares of the heat and of the medians.", "An element's sites are numbered in the order in which the structure lists them.", "The heat capacity and the diffusivity too are the vibrations' alone.", "The supercells' electrons are smeared by 0.2 eV, which weakens any anomaly that comes from the Fermi surface.", "Wavevectors q are in the reciprocal axes of the conventional cell.", "The remaining notes are on the crystal's structure and ground state.", "r²SCAN's large moments can open a gap in a chalcogenide or pnictide of Fe, Co or Ni that is really a metal, as FeSe is, though a real gap may also be over twice as wide.", "r²SCAN can choose the wrong magnetic order, or give one to a crystal that really has none."], "caution": "Some of these results are doubtful; see the notes after them.", "values": {"conductivity_W_per_m_K": 1.6, "conductivity_by_axis_W_per_m_K": {"a": 1.1, "b": 2.0, "c": 1.6}, "principal_conductivities_W_per_m_K": [1.1, 1.7, 2.0], "isotopically_pure_conductivity_W_per_m_K": 1.6, "conductivity_in_100_nm_grains_W_per_m_K": 1.3, "conductivity_by_axis_within_one_100_nm_grain_W_per_m_K": {"a": 0.9, "b": 1.7, "c": 1.4}, "frequency_below_which_heat_is_carried_in_100_nm_grains_cm-1": {"50%": 66, "90%": 168}, "percent_of_heat_by_the_lowest_three_branches_in_100_nm_grains": 76, "lattice_thermal_diffusivity_mm2_per_s": 0.68, "isochoric_heat_capacity_MJ_per_m3_K": 2.29, "heat_carriers": {"median_free_path_nm": 12, "median_speed_km_per_s": 3.0, "median_lifetime_ps": 3.3, "percent_of_heat_capacity_that_carries_half_the_heat": 0.7}, "frequency_below_which_heat_is_carried_cm-1": {"50%": 60, "90%": 158}, "percent_of_heat_by_frequency_cm-1": {"0 to 20": 4, "20 to 40": 25, "40 to 60": 22, "60 to 80": 19, "80 to 100": 9, "100 to 120": 5, "120 to 140": 5, "140 to 160": 4, "160 to 180": 3, "180 to 200": 2, "over 200": 5}, "percent_of_heat_by_branch": {"1": 19, "2": 29, "3": 32, "4": 3, "5": 2, "6": 3, "7 to 21": 12}, "modes_that_carry_the_most_heat": [{"branch": 3, "at": "q = (1/5, 0, 0)", "equivalent_wavevectors": 2, "frequency_cm-1": 30, "speed_km_per_s": 5.1, "lifetime_ps": 24, "percent_of_heat": 3.5}, {"branch": 3, "at": "q = (0, 1/17, 0)", "equivalent_wavevectors": 2, "frequency_cm-1": 34, "speed_km_per_s": 5.6, "lifetime_ps": 17, "percent_of_heat": 3.2}, {"branch": 3, "at": "q = (1/45, 1/17, −1/9)", "equivalent_wavevectors": 4, "frequency_cm-1": 51, "speed_km_per_s": 5.6, "lifetime_ps": 8.7, "percent_of_heat": 2.9}, {"branch": 3, "at": "q = (1/45, 0, −1/9)", "equivalent_wavevectors": 2, "frequency_cm-1": 36, "speed_km_per_s": 5.3, "lifetime_ps": 16, "percent_of_heat": 2.9}, {"branch": 2, "at": "q = (0, 1/17, 0)", "equivalent_wavevectors": 2, "frequency_cm-1": 20, "speed_km_per_s": 3.7, "lifetime_ps": 20, "percent_of_heat": 1.6}, {"branch": 2, "at": "q = (2/9, 1/17, −1/9)", "equivalent_wavevectors": 4, "frequency_cm-1": 32, "speed_km_per_s": 3.4, "lifetime_ps": 12, "percent_of_heat": 1.5}, {"branch": 2, "at": "q = (1/45, 0, −1/9)", "equivalent_wavevectors": 2, "frequency_cm-1": 25, "speed_km_per_s": 3.7, "lifetime_ps": 16, "percent_of_heat": 1.4}, {"branch": 2, "at": "q = (1/45, 1/17, −1/9)", "equivalent_wavevectors": 4, "frequency_cm-1": 29, "speed_km_per_s": 3.3, "lifetime_ps": 12, "percent_of_heat": 1.3}], "heat_capacity_weighted_anharmonic_linewidth_percent_of_frequency": 5.0, "cubic_forces_at_classical_thermal_displacements_percent_of_harmonic": 24, "four_phonon_percent_of_heat_carrying_phonons_scattering": 17, "tunnelling_percent_of_conductivity": 15}, "structure": {"cell": {"a": 13.219, "b": 3.511, "c": 6.106, "beta": 119.39}, "sites": [["Fe", "2a", 0, 0, 0], ["Cr", "2a", 0.2519, 0, 0.2832], ["Cr", "2a", 0.7305, 0, 0.7312], ["Se", "2a", 0.365, 0, 0.0497], ["S", "2a", 0.1245, 0, 0.4559], ["S", "2a", 0.6291, 0, 0.9757], ["S", "2a", 0.8585, 0, 0.5576]], "relaxed_in": "r²SCAN", "starting_structure": "a calculated one from the Alexandria database"}, "ground_state": {"method": "r²SCAN", "program": "dft", "energy_above_hull_meV_per_atom": 33, "magnetic_order": "ferrimagnetic", "kind_of_order_is_decided_in_this_method": false}, "notes_on_the_results": {"notes": ["The direction of the lowest principal value lies 13° from a.", "The conductivity would be 21% higher without four-phonon scattering, and 1% lower in the relaxation-time approximation.", "Our own correction for the longest sound waves, which phono3py's mesh samples poorly, gives 11% of the conductivity.", "The grains' walls are taken to scatter every phonon. The conductivity in grains includes 0.24 W/(m K) of tunnelling, which was calculated again with the walls' scattering added to the modes' widths. The values by axis within one grain include tunnelling.", "Tunnelling isn't calculated again for the mean values without four-phonon scattering and with one isotope of each element, but is held at 0.24 W/(m K).", "By the fitted force constants, the lowest optical mode at Γ is 105 cm⁻¹, moving the atoms mostly along b, with 79% of its kinetic energy on Fe and 16% on Cr (10% on Cr1); and the lowest mode of the waves that double the cell, at q = (1, 0, 1/2), is 58 cm⁻¹, with 31% of its kinetic energy on Cr (17% on Cr2 and 14% on Cr1), 29% on S (12% on S1 and 11% on S3), 23% on Se and 17% on Fe. A mode can be low because its atoms are heavy, so these shares needn't show which atom is held most loosely.", "At 600 K its phonons are strongly damped. Heat then also shifts their frequencies, which is left out, and can change the value by a third or more.", "The fitted force constants give no imaginary phonon.", "Its harmonic spectrum, by frozen waves, isn't settled, since shifts of the atoms by about 0.003 Å changed the energy or the moments by more than harmonic forces allow. So its stability isn't known, and the same may have spoilt the numbers here.", "The remaining notes are on the crystal's structure and ground state.", "Another structure of this formula, one from the Materials Project in space group Imm2, lies 31 meV per atom below the crystal.", "The magnetic order is undecided, since the lowest states are too close to rank with confidence.", "The gap depends on the order: in r²SCAN and on the same k-points, another state, with opposed spins and no net moment, has a gap of 0.50 eV."]}, "run_times": {"this_property": ["Drawing of randomly displaced supercells: 1 s on 4 vCPUs (AMD EPYC).", "r²SCAN single point, 210 runs (spin-polarised): from 28 s (21 atoms, 48 k-points) to 5.2 min (35 atoms, 72 k-points) on 16 vCPUs (AMD EPYC), summing to 5.1 h.", "phono3py and FourPhonon, phonon Boltzmann transport with three-phonon scattering and randomly sampled four-phonon processes, after a fit of force constants to given forces (7 atoms, 1,530 three-phonon q-points): 6.2 min on 16 vCPUs (AMD EPYC).", "Together these used 83 vCPU-hours."]}}